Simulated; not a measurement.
{"property": "adsorption energy", "adsorbate": "HCOOH", "adsorbate_name": "formic acid", "adsorbate_formula": "CH2O2", "surface": "W(110), with half a layer of O in threefold hollows (2×1)", "series": ["Adsorption of the carboxylic acids, RCOOH, on W(110), with half a layer of O in threefold hollows (2×1), changing the group R", "Adsorption of HCOOH on metals with adsorbed O, changing the metal, with its usual cover of O"], "definition": "The energy of the slab with one adsorbate, less those of the relaxed clean slab and the free adsorbate, so that a negative one means binding. It has no zero-point, thermal or spin–orbit term.", "method": "Plane-wave PAW DFT, with a dipole correction and Gaussian smearing of 0.2 eV, extrapolated to none. r²SCAN+rVV10 relaxed the slabs at a cutoff of 570 eV with a Γ-centred 3×3 mesh. rev-vdW-DF2 and vdW-DF2 each relaxed the lowest structure and its references again, with no search of its own (so a looser form may be lower in it) and with the slab scaled to its own lattice, at 510 eV (570 for vdW-DF2). The free adsorbate is in a box, at Γ with 0.01 eV of smearing. The DFT code's cutoffs are the middle of a smooth edge, and its single points have its search for lower electronic states. The slab's runs have no spin.", "slab": "The slab was cut from the bulk crystal, with 4 atomic layers. The lowest 2 are held at the bulk's places. Its cell has 64 W and 8 O, and one adsorbate on one side, which is 0.88 per nm².", "search": "The learned potential PET-MAD with D3 and another learned potential proposed poses from 208 starts and 48 further moves. DFT took a few steps in 11 trials, and went on to relax 5. The search was for the whole molecule, and didn't look for its reactions, whose products may lie much lower. Starts were put in contact, so a barrier may lie between the gas and a structure here.", "known_errors": "This sort of face wasn't checked against measurements. On others r²SCAN+rVV10 mostly bound small adsorbates too strongly, with mean errors of 23% for atoms, radicals and CO on bare metals, 31% for other molecules there and 41% on bare conducting compounds. Against the RPA on its own structures, on Cu, Ru, Mo and TiN, r²SCAN+rVV10 bound molecules more strongly by 0.42 eV on average (44%, in 38 cases), and atoms and radicals by 0.45 eV (12%, in 17). rev-vdW-DF2 did so by 21% and 13%. In 70 random cases, two searches that were at least as thorough as this one differed by over 0.05 eV in five (by up to 1.2 eV, or about 50%), and in a sixth only one of them found a minimum with the molecule whole. So a lower structure is missed in a few per cent or more. In 25 cases, 1.3 to 2 times the area moved the energy by 0.02 eV on average (1%), and 0.19 at most. On ten metallic faces two more held layers moved CO's and O's energies by 0.06 eV on average (2%), and by 0.13 at most.", "adsorption_energy_eV": {"r²SCAN+rVV10": -1.31, "rev-vdW-DF2": -1.06, "vdW-DF2": -0.43}, "agreement": "The 3 functionals agree on the sign. They span 0.88 eV, or 67% of r²SCAN+rVV10's value.", "lower_product_from_another_start": {"about": "So in r²SCAN+rVV10 the whole adsorbate is at best metastable. The barrier to this wasn't calculated and may be high, and other products may lie lower.", "binding": "It is split into CH2O (bonded to the surface's W) and O (bonded to the surface's W). Within the adsorbate 1 C–O bond opened.", "energy_from_the_same_zero_eV": {"r²SCAN+rVV10": -2.22, "rev-vdW-DF2": -1.95, "vdW-DF2": -1.47}}, "log10_of_the_desorption_rate_per_s": {"about": "Only an estimate, which takes the binding energy for the barrier. Its prefactor of 1e16 per second is assumed, and could be off by two or three powers of ten. Each 0.1 eV of error in the energy is about another, and r²SCAN+rVV10 mostly binds too strongly, so the true rate is probably higher, and may lie outside the range. A reaction may come first.", "150 °C": {"r²SCAN+rVV10": 0, "range_over_the_functionals": [0, 11]}, "300 °C": {"r²SCAN+rVV10": 4, "range_over_the_functionals": [4, 12]}}, "in_r²SCAN+rVV10": {"geometry": {"about": "A bond here is a distance within 0.4 Å of the sum of two covalent radii, or 0.3 Å with H.", "binding": "Its C is bonded to 1 W of the surface; 1 of its O is bonded to 2 W of the surface; 1 of its O is bonded to 1 W of the surface.", "bonds_to_the_surface": {"adsorbate C (which had bonds to 1 H and 2 O) to surface W (which had 1 O among its neighbours)": {"ang": [2.18], "bond_index_ICOBI": [0.6]}, "adsorbate O (which had bonds to 1 C) to surface W (which had 1 O among its neighbours)": {"ang": [2.12], "bond_index_ICOBI": [0.42]}, "adsorbate O (which had bonds to 1 C) to surface W (which had 2 O among its neighbours)": {"ang": [2.15], "bond_index_ICOBI": [0.36]}, "adsorbate O (which had bonds to 1 C and 1 H) to surface W (which had 2 O among its neighbours)": {"ang": [2.28], "bond_index_ICOBI": [0.29]}}, "height_of_its_lowest_O_over_the_outermost_O_ang": 0.5, "its_most_changed_bonds_free_and_adsorbed_ang": {"C–O": [[1.197, 1.422], [1.343, 1.45]], "O–H": [[0.97, 0.976]], "C–H": [[1.098, 1.093]]}, "largest_move_in_the_slab_but_for_H_ang": {"O": 0.17}, "shortest_distance_to_its_periodic_images_ang": 8.44}, "parts_of_the_energy_eV": {"straining_the_slab": 0.44, "straining_the_adsorbate": 3.22, "joining_the_two_in_those_shapes": -4.97}, "rVV10's_term_within_the_whole_eV": -0.38, "bader_charges_e": {"net_on_the_adsorbate's_atoms": -0.92, "at_its_closest_bonds_before_and_after": {"adsorbate C (which had bonds to 1 H and 2 O)": [1.7, 0.66], "surface W (which had 1 O among its neighbours)": [0.38, 0.59], "adsorbate O (which had bonds to 1 C)": [-1.21, -1.13], "adsorbate O (which had bonds to 1 C and 1 H)": [-1.15, -1.12]}}, "dipole_of_the_free_adsorbate_debye": 1.55, "work_function_clean_and_covered_eV": [5.13, 4.83], "d_band_centre_of_the_clean_site_from_the_fermi_level_eV": {"W": -0.18}, "vibrations": {"about": "Harmonic and unscaled. The slab is fixed. Modes against the surface are rough, and those under 100 cm⁻¹ aren't listed.", "free_per_cm": [3706, 3030, 1809, 1400, 1300, 1117, 1044, 693, 631], "adsorbed_per_cm": [3563, 3048, 1318, 1261, 1133, 928, 892, 625, 581, 537, 415, 334, 294, 268, 180], "change_of_zero_point_energy_on_adsorption_eV": 0.04}, "other_relaxed_structures": [{"binding": "1 of its O is bonded to 2 W of the surface. It donates 1 hydrogen bond.", "closest_bonds": ["adsorbate O (which had bonds to 1 C) to surface W (which had 1 O among its neighbours), 2.21 Å", "adsorbate O (which had bonds to 1 C) to surface W (which had 2 O among its neighbours), 2.44 Å"], "energy_from_the_same_zero_eV": -1.1}, {"binding": "1 of its O is bonded to 2 W of the surface; its C is bonded to 1 W of the surface. It donates 1 hydrogen bond.", "closest_bonds": ["adsorbate O (which had bonds to 1 C) to surface W (which had 1 O among its neighbours), 2.06 Å", "adsorbate O (which had bonds to 1 C) to surface W (which had 2 O among its neighbours), 2.16 Å"], "energy_from_the_same_zero_eV": -1.06}, {"binding": "1 of its O is bonded to 1 W of the surface. It donates 1 hydrogen bond.", "closest_bonds": ["adsorbate O (which had bonds to 1 C) to surface W (which had 1 O among its neighbours), 2.19 Å"], "energy_from_the_same_zero_eV": -1.06}], "structure": {"about": "In Å, from the slab's nearest atom, with z along the outward normal.", "cell_ang": [[10.951, 0.0, 0.0], [-3.65, 10.325, 0.0], [0.0, 0.0, 25.0]], "adsorbate": ["O 1.59 1.55 1.03", "C 2.90 1.01 0.73", "O 2.82 -0.39 0.48", "H 1.05 0.90 1.53", "H 3.57 1.18 1.57"], "nearest_atoms_of_the_slab": ["O 0.00 0.00 0.00", "W 4.16 -0.78 -1.12", "W 1.50 -0.86 -1.14", "W 3.31 1.92 -1.21", "W 0.67 1.76 -1.04", "O 4.83 2.78 0.00", "O 5.64 0.11 0.01", "O 1.04 -2.56 -0.02", "O -0.82 2.69 0.00", "W 2.45 -3.44 -1.18", "W 2.37 4.42 -1.22", "W 6.13 1.75 -1.17"]}}, "as_the_other_functionals_relaxed_it": {"rev-vdW-DF2": {"lattice_longer_by_percent": 0.3, "bond_from_its_C_to_W_ang": 2.18}, "vdW-DF2": {"lattice_longer_by_percent": 2.7, "bond_from_its_C_to_W_ang": 2.23}}, "orbital_levels_from_the_vacuum_eV": {"about": "An empty level within 1.2 eV of the vacuum is left out.", "r²SCAN+rVV10": {"free_adsorbate": {"highest_filled": -7.23}}}, "runs_below": "They are those on the slab with its adsorbate, and any that ran out of memory. The references' had like inputs, and are left out with their warnings. The first steps were stopped after six on purpose, which the DFT code can call a failure.", "run_times": ["relaxations with a learned potential, and not DFT (77 atoms): 15 s on one shared H100.", "search for poses with the learned potential PET-MAD-S 1.6.0 and D3 (77 atoms): 644 s on 16 vCPUs (AMD EPYC).", "r²SCAN+rVV10 first steps from several poses in the DFT code, 4 runs (77 atoms): 362 to 1,913 s each on 8 vCPUs (AMD EPYC, Intel Xeon).", "r²SCAN+rVV10 relaxation, 5 runs (77 atoms): 632 to 2,348 s each on 8 vCPUs (Intel Xeon).", "r²SCAN+rVV10 forces at displaced structures, for vibrations, in the DFT code (77 atoms): 3,300 s on 8 vCPUs (AMD EPYC).", "run in the DFT code that needed more memory, 2 runs: 485 to 1,089 s each on 8 vCPUs (AMD EPYC, Intel Xeon).", "r²SCAN+rVV10 single point (77 atoms): 966 s on 16 vCPUs (Intel Xeon).", "r²SCAN+rVV10 single point, 4 runs (77 atoms): 400 to 787 s each on 8 vCPUs (AMD EPYC, Intel Xeon).", "rev-vdW-DF2 relaxation, 2 runs (77 atoms): 342 to 368 s each on 8 vCPUs (AMD EPYC, Intel Xeon).", "rev-vdW-DF2 single point, 2 runs (77 atoms): 116 to 165 s each on 8 vCPUs (AMD EPYC, Intel Xeon).", "vdW-DF2 relaxation, 2 runs (77 atoms): 459 to 540 s each on 8 vCPUs (AMD EPYC, Intel Xeon).", "vdW-DF2 single point, 2 runs (77 atoms): 105 to 182 s each on 8 vCPUs (AMD EPYC, Intel Xeon)."]}